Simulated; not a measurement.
{"formula": "La2CoMnO6", "space_group": "R-3", "property": "lattice thermal conductivity", "of": {"temperature_K": 600}, "method": {"name": "the phonons' Boltzmann equation with three-phonon, four-phonon and isotope scattering but none by spins, and wave-like tunnelling between branches, on forces from r²SCAN+U", "program": "The DFT code, phono3py 4.13 and FourPhonon 1.3, with our own scripts for the force constants", "known_error": "In our test of r²SCAN near 300 K on 7 crystals with such strongly damped phonons, it was typically a factor of 1.4 from the measured value, and mostly too low. None of those was a metal or a magnet, or held hydrogen."}, "notes": ["Those differ slightly, which adds to the error of any difference between the runs, and can by itself fail a check.", "The crystal is taken as perfectly ordered, and any mixing of its elements on one kind of site, as in a solid solution, would usually lower the conductivity, and greatly if their masses differ widely.", "The conductivity is a mean over directions, for the perfect lattice as it is at 0 K, whether or not that survives to this temperature.", "The force constants were fitted to the forces in 142 randomly displaced supercells, with Born charges found by perturbation theory with PBEsol+U, on the crystal as relaxed in that, with a U of 3.32 eV on Co and 3.9 eV on Mn.", "The forces are those of the ferromagnetic state that was calculated, at 0 K. Heat that the spins carry is left out, and so is their scattering of phonons. That scattering would lower the lattice's part, above all where the spins are disordered. In our test at 300 K, MnF₂, MnO and MnTe, and NiO and Fe₂O₃ with a U, came out at 0.7 to 1.4 times their measured conductivities, but Cr₂O₃ at 3.4 times.", "The strongest bonds set the cubic forces' share, which says little of a loosely held atom.", "The carriers' medians are weighted by the heat that each mode carries, and that of the free path needn't be the product of the other two. These medians follow whichever modes still carry the heat, so more scattering can raise them.", "Branches are counted from the lowest at each wavevector.", "The phonons' mesh has 1,215 wavevectors, and a listed mode's share of the heat is that of all its equivalent wavevectors together. The modes nearest Γ also stand for the longer waves that the mesh misses, so their shares, and those of the lowest frequencies, depend on the mesh. The four-phonon rates are sampled at random, so the lifetime and share of a mode that is scattered mostly that way can be far off.", "Tunnelling between branches is in the conductivity, and is left out of the shares of the heat and of the medians.", "The grains' walls are taken to scatter every phonon. The values by axis within one grain have the bulk crystal's tunnelling.", "The heat capacity and the diffusivity too are the vibrations' alone.", "Wavevectors q are in the reciprocal axes of the conventional cell.", "The remaining notes are on the crystal's structure and ground state.", "In our tests on oxides, the gap in r²SCAN with a U missed measured ones by 0.5 eV on average, and was about as often too wide as too narrow.", "r²SCAN+U can choose the wrong magnetic order, or give one to a crystal that really has none."], "caution": "Some of these results are doubtful; see the notes after them.", "values": {"conductivity_W_per_m_K": 1.5, "conductivity_by_axis_W_per_m_K": {"a": 1.4, "b": 1.4, "c": 1.5}, "isotopically_pure_conductivity_W_per_m_K": 1.5, "conductivity_in_100_nm_grains_W_per_m_K": 1.4, "conductivity_by_axis_within_one_100_nm_grain_W_per_m_K": {"a": 1.4, "b": 1.4, "c": 1.5}, "frequency_below_which_heat_is_carried_in_100_nm_grains_cm-1": {"50%": 117, "90%": 484}, "percent_of_heat_by_the_lowest_three_branches_in_100_nm_grains": 44, "lattice_thermal_diffusivity_mm2_per_s": 0.44, "isochoric_heat_capacity_MJ_per_m3_K": 3.31, "heat_carriers": {"median_free_path_nm": 1.0, "median_speed_km_per_s": 2.3, "median_lifetime_ps": 0.56, "percent_of_heat_capacity_that_carries_half_the_heat": 4.8}, "frequency_below_which_heat_is_carried_cm-1": {"50%": 109, "90%": 478}, "percent_of_heat_by_frequency_cm-1": {"0 to 100": 48, "100 to 200": 16, "200 to 300": 16, "300 to 400": 6, "400 to 500": 6, "500 to 600": 6, "over 600": 3}, "percent_of_heat_by_branch": {"1": 13, "2": 25, "3": 8, "4": 3, "5": 4, "6": 3, "7 to 30": 45}, "modes_that_carry_the_most_heat": [{"branch": 2, "at": "q = (1/9, 0, 0)", "equivalent_wavevectors": 6, "frequency_cm-1": 27, "speed_km_per_s": 3.4, "lifetime_ps": 8.1, "percent_of_heat": 3.8}, {"branch": 2, "at": "q = (1/9, 0, 1/5)", "equivalent_wavevectors": 6, "frequency_cm-1": 31, "speed_km_per_s": 3.2, "lifetime_ps": 5.4, "percent_of_heat": 1.9}, {"branch": 3, "at": "q = (0, 0, 1/5)", "equivalent_wavevectors": 2, "frequency_cm-1": 33, "speed_km_per_s": 6.4, "lifetime_ps": 4.5, "percent_of_heat": 1.6}, {"branch": 3, "at": "q = (1/9, 0, 0)", "equivalent_wavevectors": 6, "frequency_cm-1": 46, "speed_km_per_s": 5.2, "lifetime_ps": 1.0, "percent_of_heat": 1.2}, {"branch": 2, "at": "q = (0, 1/9, 1/5)", "equivalent_wavevectors": 6, "frequency_cm-1": 31, "speed_km_per_s": 3.2, "lifetime_ps": 3.4, "percent_of_heat": 1.2}, {"branch": 2, "at": "q = (1/9, 0, 2/5)", "equivalent_wavevectors": 6, "frequency_cm-1": 43, "speed_km_per_s": 3.1, "lifetime_ps": 3.9, "percent_of_heat": 1.0}, {"branch": 1, "at": "q = (1/9, 0, 1/5)", "equivalent_wavevectors": 6, "frequency_cm-1": 29, "speed_km_per_s": 3.3, "lifetime_ps": 2.7, "percent_of_heat": 1.0}, {"branch": 1, "at": "q = (1/9, 0, 0)", "equivalent_wavevectors": 6, "frequency_cm-1": 22, "speed_km_per_s": 3.1, "lifetime_ps": 2.2, "percent_of_heat": 0.9}], "heat_capacity_weighted_anharmonic_linewidth_percent_of_frequency": 7.7, "cubic_forces_at_classical_thermal_displacements_percent_of_harmonic": 20, "four_phonon_percent_of_heat_carrying_phonons_scattering": 28, "tunnelling_percent_of_conductivity": 42}, "structure": {"cell": {"a": 5.541, "c": 13.311}, "sites": [["La", "6c", 0, 0, 0.2511], ["Co", "3a", 0, 0, 0], ["Mn", "3b", 0, 0, 0.5], ["O", "18f", 0.0142, 0.444, 0.2481]], "relaxed_in": "r²SCAN+U (U = 2.3 eV on Co and 1.7 eV on Mn)", "starting_structure": "a calculated one from the Open Quantum Materials Database"}, "ground_state": {"method": "r²SCAN+U", "program": "dft", "energy_above_hull_meV_per_atom": 0, "magnetic_order": "ferromagnetic"}, "notes_on_the_results": {"notes": ["The conductivity would be 28% higher without four-phonon scattering, and 1% lower in the relaxation-time approximation.", "Our own correction for the longest sound waves, which phono3py's mesh samples poorly, gives 4% of the conductivity.", "Tunnelling isn't calculated again for the mean values without four-phonon scattering, with one isotope of each element and in grains, but is held at 0.61 W/(m K).", "By the fitted force constants, the lowest optical mode at Γ is 51 cm⁻¹, with 81% of its kinetic energy on O and 19% on La; and the lowest mode of the waves that double the cell, at q = (0, 1/2, 1), is 65 cm⁻¹, with 74% of its kinetic energy on La and 26% on O.", "At 600 K its phonons are strongly damped. Heat then also shifts their frequencies, which is left out, and can change the value by a third or more.", "A separate calculation of its harmonic spectrum, by frozen waves, found no imaginary mode at its own wavevectors."]}, "run_times": {"this_property": ["Drawing of randomly displaced supercells: 3 s on 4 vCPUs (Intel Xeon).", "r²SCAN+U single point, 146 runs (spin-polarised): from 22 s (30 atoms, 18 k-points) to 6.2 min (50 atoms, 25 k-points) on 16 vCPUs (AMD EPYC), summing to 2.2 h.", "PBEsol+U single point (10 atoms, 80 k-points, spin-polarised): 10 s on 4 vCPUs (AMD EPYC).", "PBEsol+U search for the lowest filling of the orbitals, 2 runs (10 atoms, 3×3×3 k-mesh, spin-polarised, light settings): 4 to 22 s each on 4 vCPUs (AMD EPYC).", "PBEsol+U single point, 4 runs (10 atoms, spin-polarised): from 6 s (50 k-points, light settings) to 14 s (7×7×7 k-mesh) on 4 vCPUs (AMD EPYC), summing to 33 s.", "PBEsol+U relaxation (10 atoms, 80 k-points, spin-polarised, 6 steps): 15 s on 4 vCPUs (AMD EPYC).", "PBEsol+U single point with band energies (10 atoms, 7×7×7 k-mesh, bands at 93 k-points, spin-polarised): 8 s on 16 vCPUs (AMD EPYC).", "PBEsol+U single point with band energies (10 atoms, 7×7×7 k-mesh, bands at 30 k-points, spin-polarised): 20 s on 4 vCPUs (AMD EPYC).", "PBEsol+U DFPT permittivity and Born charges with their ground state (10 atoms, 6×6×6 k-mesh, 8×8×8 k-mesh for the field's response in a reduced basis, 10×10×10 k-mesh for the sum of the electric susceptibility, spin-polarised): 2.4 min on 16 vCPUs (AMD EPYC).", "phono3py and FourPhonon, phonon Boltzmann transport with three-phonon scattering and randomly sampled four-phonon processes, after a fit of force constants to given forces (10 atoms, 1,215 three-phonon q-points): 5.1 min on 16 vCPUs (AMD EPYC).", "Together these used 38 vCPU-hours."]}}